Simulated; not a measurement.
{"formula": "HfSn", "space_group": "P2_13", "property": "phonon spectrum", "method": {"name": "harmonic phonons by finite displacements in r²SCAN", "program": "Our DFT code for the forces and phonopy 4.13 for the interpolation, with our own scripts for the force constants and sums", "known_error": "In our tests of r²SCAN, 11 of 136 crystals with a measured structure had an imaginary mode, and in 7 crystals whose lowest mode was at 20i to 73i cm⁻¹, VASP's lay within 9 cm⁻¹ of it."}, "notes": ["The electrons are smeared by 0.15 eV, which weakens any anomaly that comes from the Fermi surface.", "The zone's boundary is listed only where a wave doubles the cell.", "The k-points can move a metal's low modes far: in our tests a denser mesh raised one by half in one metal, and made a large imaginary one real in another.", "A negative frequency is an imaginary one.", "Wavevectors q are in the reciprocal axes of the conventional cell.", "The values leave out spin–orbit coupling."], "caution": "Some of these results are doubtful; see the notes after them.", "structure": {"cell": {"a": 5.643}, "sites": [["Hf", "4a", 0.107, 0.107, 0.107], ["Sn", "4a", 0.4066, 0.4066, 0.4066]], "relaxed_in": "r²SCAN", "starting_structure": "a measured one from the Crystallography Open Database"}, "values": {"has_imaginary_modes": null, "highest_frequency_cm-1": 191, "optical_frequencies_at_gamma_cm-1": [63, 63, 66, 66, 66, 68, 68, 68, 121, 131, 131, 131, 133, 133, 148, 148, 148, 157, 191, 191, 191], "frequencies_at_zone_boundary_cm-1": {"X": [27, 27, 37, 37, 69, 69, 75, 75, 84, 84, 110, 110, 111, 111, 118, 118, 137, 137, 141, 141, 176, 176, 187, 187], "M": [38, 38, 53, 53, 76, 76, 84, 84, 95, 95, 100, 100, 107, 107, 120, 120, 128, 128, 138, 138, 178, 178, 180, 180], "R": [74, 74, 74, 74, 77, 77, 77, 77, 99, 99, 99, 99, 110, 110, 110, 110, 135, 135, 135, 135, 173, 173, 173, 173]}, "dispersion_cm-1": {"(ζ, 0, 0)": {"ζ = 0": [0, 0, 0, 63, 63, 66, 66, 66, 68, 68, 68, 121, 131, 131, 131, 133, 133, 148, 148, 148, 157, 191, 191, 191], "ζ = 1/8*": [-7, -3, 26, 59, 62, 65, 66, 67, 68, 71, 77, 119, 128, 128, 131, 133, 134, 144, 145, 147, 161, 189, 190, 191], "ζ = 1/6*": [-8, 1, 33, 57, 62, 63, 68, 68, 69, 72, 80, 117, 127, 127, 130, 134, 135, 143, 144, 147, 163, 188, 190, 190], "ζ = 1/4*": [-6, 10, 44, 56, 59, 63, 69, 71, 72, 75, 88, 113, 123, 124, 126, 135, 136, 138, 141, 146, 166, 186, 189, 189], "ζ = 3/8*": [15, 23, 38, 49, 65, 67, 73, 74, 75, 87, 100, 102, 118, 120, 121, 126, 136, 137, 139, 143, 171, 181, 188, 188], "ζ = 1/2": [27, 27, 37, 37, 69, 69, 75, 75, 84, 84, 110, 110, 111, 111, 118, 118, 137, 137, 141, 141, 176, 176, 187, 187]}, "(ζ, ζ, 0)": {"ζ = 0": [0, 0, 0, 63, 63, 66, 66, 66, 68, 68, 68, 121, 131, 131, 131, 133, 133, 148, 148, 148, 157, 191, 191, 191], "ζ = 1/8*": [-7, 20, 29, 58, 61, 63, 66, 67, 71, 75, 79, 118, 125, 128, 131, 131, 134, 142, 145, 147, 163, 189, 189, 190], "ζ = 1/4*": [12, 39, 49, 57, 60, 60, 67, 71, 78, 89, 93, 112, 116, 118, 125, 127, 131, 137, 140, 145, 169, 184, 185, 187], "ζ = 3/8*": [29, 43, 51, 55, 67, 71, 75, 82, 85, 99, 101, 106, 110, 113, 116, 122, 125, 131, 138, 143, 174, 180, 182, 184], "ζ = 1/2": [38, 38, 53, 53, 76, 76, 84, 84, 95, 95, 100, 100, 107, 107, 120, 120, 128, 128, 138, 138, 178, 178, 180, 180]}, "(ζ, ζ, ζ)": {"ζ = 0": [0, 0, 0, 63, 63, 66, 66, 66, 68, 68, 68, 121, 131, 131, 131, 133, 133, 148, 148, 148, 157, 191, 191, 191], "ζ = 1/8*": [19, 20, 32, 56, 61, 62, 66, 66, 76, 76, 82, 117, 123, 128, 128, 131, 134, 141, 144, 146, 164, 188, 188, 189], "ζ = 1/4*": [42, 44, 55, 58, 61, 64, 69, 70, 88, 89, 98, 109, 115, 119, 119, 121, 128, 138, 141, 142, 170, 183, 183, 183], "ζ = 3/8*": [61, 64, 66, 68, 71, 74, 78, 81, 90, 91, 104, 106, 108, 111, 112, 118, 127, 135, 136, 140, 173, 176, 177, 177], "ζ = 1/2": [74, 74, 74, 74, 77, 77, 77, 77, 99, 99, 99, 99, 110, 110, 110, 110, 135, 135, 135, 135, 173, 173, 173, 173]}}, "density_of_states": {"bin_width_cm-1": 10, "percent_of_modes": [0, 1, 1, 3, 4, 7, 9, 8, 7, 4, 7, 11, 8, 8, 6, 0, 1, 7, 9, 0], "percent_imaginary": 0.1}, "mean_frequency_cm-1": null, "zero_point_energy_meV_per_atom": null, "vibrational_entropy_J_per_K_mol_atoms": null, "isochoric_heat_capacity_J_per_K_mol_atoms": null}, "ground_state": {"method": "r²SCAN", "program": "our DFT code", "energy_above_hull_meV_per_atom": 98, "magnetic_order": "none"}, "notes_on_the_results": {"notes": ["The force constants are from frozen waves at 4 distinct wavevectors, on a superlattice that is at least 11 Å across. One more wave was calculated, where the interpolation was imaginary.", "It isn't settled whether any mode is imaginary. The lowest calculated mode is 6i cm⁻¹ at q = (1/5, 0, 0). That mode's stiffness is within the calculation's noise of zero. It has 59% of its kinetic energy on Hf and 41% on Sn, and moves the atoms mostly across the wavevector.", "The sums over the modes don't count as values, since they need every mode to be real, which is in doubt. With every imaginary mode taken as a real one of the same size, the sums over the zone give a mean frequency of 108 cm⁻¹, a zero-point energy of 20.0 meV per atom, and at 298 K an entropy of 44.4 and a heat capacity of 24.3 J/(K·mol of atoms). The lowest gap in the spectrum runs from 148 to 157 cm⁻¹.", "The dispersion's lines are in the reciprocal axes of the conventional cell, and run from Γ up to the wave that doubles the primitive cell. A point with * is interpolated, which is least sure for the lowest branches, and can make a real mode imaginary. A mode with * that lies below the lowest calculated one may be the interpolation's own error. Here the interpolation may well make the lowest modes too soft."]}, "run_times": {"this_property": ["Our DFT code, r²SCAN single point, 2 runs (8 atoms): 51 s (864 k-points) and 60 s (490 k-points) on 4 vCPUs (Intel Xeon).", "Our DFT code, r²SCAN single point, 26 runs: from 42 s (8 atoms, 864 k-points) to 4.2 min (40 atoms, 98 k-points) on 16 vCPUs, summing to 52 min.", "phonopy, phonon spectrum and thermal properties from given force constants (8 atoms): 2 s on 4 vCPUs (AMD EPYC).", "phonopy, phonon density of states from given force constants (8 atoms): 2 s on 4 vCPUs (AMD EPYC).", "phonopy, phonon dispersion from given force constants (8 atoms): 2 s on 4 vCPUs (AMD EPYC).", "Together these used 14 vCPU-hours."]}}